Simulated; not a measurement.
{"formula": "K2OsO2Cl4", "space_group": "I4/mmm", "property": "lattice thermal conductivity", "of": {"temperature_K": 300}, "method": {"name": "harmonic phonons by finite displacements in r²SCAN", "program": "Our DFT code for the forces and phonopy 4.13 for the interpolation, with our own scripts for the force constants and sums", "known_error": "In our tests of r²SCAN, 11 of 136 crystals with a measured structure had an imaginary mode, and in 7 crystals whose lowest mode was at 20i to 73i cm⁻¹, VASP's lay within 9 cm⁻¹ of it."}, "notes": ["The values leave out spin–orbit coupling.", "The remaining notes are on the crystal's structure and ground state.", "The gap in r²SCAN is typically 20 to 30% too narrow, by our tests."], "structure": {"cell": {"a": 7.043, "c": 8.599}, "sites": [["K", "4d", 0, 0.5, 0.25], ["Os", "2a", 0, 0, 0], ["O", "4e", 0, 0, 0.2016], ["Cl", "8h", 0.2411, 0.2411, 0]], "relaxed_in": "r²SCAN", "starting_structure": "a measured one from the Crystallography Open Database"}, "values": {"conductivity_W_per_m_K": null}, "ground_state": {"method": "r²SCAN", "program": "our DFT code", "energy_above_hull_meV_per_atom": 14, "magnetic_order": "none"}, "notes_on_the_results": {"notes": ["No conductivity was calculated, since the Boltzmann equation needs every phonon to be real.", "There are imaginary modes at 3 of the 4 wavevectors that were calculated. The lowest calculated mode is 37i cm⁻¹ at Γ. It has 48% of its kinetic energy on Cl, 37% on K and 16% on O. So the crystal would distort at 0 K, unless zero-point motion prevents it. Heat can make such a structure stable, which harmonic phonons can't show. The interpolation between the waves goes down to 50i cm⁻¹, which may be its own error."]}, "run_times": {"this_property": ["Our DFT code, r²SCAN single point, 9 runs (9 atoms, 128 k-points): 11 to 33 s each on 4 vCPUs (AMD EPYC), summing to 3.7 min.", "Our DFT code, r²SCAN single point, 17 runs (18 atoms, 64 k-points): 11 to 17 s each on 16 vCPUs (AMD EPYC), summing to 3.7 min.", "Our DFT code, r²SCAN DFPT permittivity and Born charges with their ground state (9 atoms, 4×4×4 k-mesh, further k-points of its own for the field's response): 26 s on 4 vCPUs (AMD EPYC).", "phonopy, phonon spectrum and thermal properties from given force constants (9 atoms): 3 s on 4 vCPUs (AMD EPYC).", "phonopy, phonon density of states from given force constants (9 atoms): 2 s on 4 vCPUs (AMD EPYC).", "Together these used 77 vCPU-minutes."]}}